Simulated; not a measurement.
{"formula": "Li2MnV(PO4)2F2", "space_group": "P-1", "property": "Bader charges", "method": {"name": "r²SCAN+U (U = 1.7 eV on Mn and 1 eV on V), with Bader's analysis of the density", "program": "our DFT code", "known_error": "In our tests on over 100 crystals, our DFT code's and VASP's mean charges of an element differed by 0.01 e in the median, and by about 0.3 e at most, in perchlorates, where our DFT code's match a calculation with all the electrons."}, "notes": ["Sites are numbered by element in the order of the structure's list, and are given only where an element's atoms differ by 0.05 e or more.", "A Bader charge is not an oxidation state: in a salt it's usually smaller, and in an alloy it also counts how the atoms share the space.", "Our own script averages the atoms' charges, and gives any maximum of the density on a bond between two like atoms of a non-metal or metalloid to those atoms.", "The remaining notes are on the crystal's structure and ground state.", "In our tests on oxides, the gap in r²SCAN with a U missed measured ones by 0.5 eV on average, and was about as often too wide as too narrow.", "r²SCAN+U can choose the wrong magnetic order, or give one to a crystal that really has none."], "values": {"mean_charges_e": {"Li": 0.91, "Mn": 1.98, "V": 2.08, "P": 3.89, "O": -1.51, "F": -0.79}, "charges_of_unlike_sites_e": {"O1": -1.48, "O2": -1.48, "O3": -1.52, "O4": -1.56}, "mean_basin_volumes_Å3": {"Li": 3.2, "Mn": 7.8, "V": 7.7, "P": 2.8, "O": 15.0, "F": 13.3}}, "structure": {"cell": {"a": 5.18, "b": 5.229, "c": 7.31, "alpha": 109.87, "beta": 104.66, "gamma": 98.18}, "sites": [["Li", "2i", 0.4147, 0.0679, 0.6843], ["Mn", "1a", 0, 0, 0], ["V", "1h", 0.5, 0.5, 0.5], ["P", "2i", 0.0484, 0.3718, 0.7361], ["O", "2i", 0.1334, 0.6748, 0.8925], ["O", "2i", 0.1432, 0.1699, 0.838], ["O", "2i", 0.2077, 0.336, 0.5814], ["O", "2i", 0.2647, 0.7274, 0.3794], ["F", "2i", 0.3875, 0.1761, 0.2457]], "relaxed_in": "r²SCAN+U (U = 1.7 eV on Mn and 1 eV on V)", "starting_structure": "a calculated one from the Materials Project"}, "ground_state": {"method": "r²SCAN+U", "program": "our DFT code", "energy_above_hull_meV_per_atom": 8, "magnetic_order": "antiferromagnetic"}, "run_times": {"this_property": ["Our DFT code, r²SCAN+U single point with Bader charges (32 atoms, 144 k-points, spin-polarised): 62 s on 16 vCPUs (Intel Xeon)."]}}